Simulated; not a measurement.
{"formula": "Ca2LaCu9", "space_group": "R-3m", "property": "electric field gradients and quadrupole couplings", "method": {"name": "r²SCAN", "program": "dft", "known_error": "In our tests on 74 crystals, 83 quadrupole couplings of various elements lay typically 10% from the measured ones, and within 25% four times in five, though small ones can be far off."}, "notes": ["The gradients are for atoms at rest. Vzz is the tensor's principal value of largest size. A coupling is the size of eQVzz/h, for the isotope's tabulated quadrupole moment Q (Stone, IAEA, INDC(NDS)-0833, 2021). A site's number counts its element's sites in the structure's order."], "caution": "Some of these results are doubtful; see the notes after them.", "values": {"sites": {"Ca": {"Vzz_1e21_V_per_m2": -0.24, "asymmetry": 0.0, "isotope": "43Ca", "quadrupole_coupling_size_MHz": 0.241, "highest_NQR_line_MHz": 0.052}, "La": {"Vzz_1e21_V_per_m2": 12.4, "asymmetry": 0.0, "isotope": "139La", "quadrupole_coupling_size_MHz": 61.7, "highest_NQR_line_MHz": 13.2}, "Cu1": {"Vzz_1e21_V_per_m2": -4.84, "asymmetry": 0.0, "Vzz_axis": "along c", "isotope": "63Cu", "quadrupole_coupling_size_MHz": 25.8, "highest_NQR_line_MHz": 12.9}, "Cu2": {"Vzz_1e21_V_per_m2": -3.77, "asymmetry": 0.0, "Vzz_axis": "along c", "isotope": "63Cu", "quadrupole_coupling_size_MHz": 20.1, "highest_NQR_line_MHz": 10.0}, "Cu3": {"Vzz_1e21_V_per_m2": -3.69, "asymmetry": 0.96, "Vzz_axis": "at 38° to its shortest bond (to Cu)", "isotope": "63Cu", "quadrupole_coupling_size_MHz": 19.6, "highest_NQR_line_MHz": 11.2}}}, "structure": {"cell": {"a": 5.201, "c": 24.943}, "sites": [["Ca", "6c", 0, 0, 0.1442], ["La", "3a", 0, 0, 0], ["Cu", "3b", 0, 0, 0.5], ["Cu", "6c", 0, 0, 0.3311], ["Cu", "18h", 0.1634, 0.8366, 0.4146]], "relaxed_in": "r²SCAN", "starting_structure": "a calculated one from the Alexandria database"}, "ground_state": {"method": "r²SCAN", "program": "dft", "energy_above_hull_meV_per_atom": 17, "magnetic_order": "none"}, "notes_on_the_results": {"notes": ["By Löwdin's projections, Cu1's d orbitals hold 9.76 electrons, and dxy + dx²−y² − (dxz + dyz)/2 − dz² is 0.00, with z along the axis of Vzz; Cu2's d orbitals hold 9.74 electrons, and dxy + dx²−y² − (dxz + dyz)/2 − dz² is 0.00, with z along the axis of Vzz; Cu3's d orbitals hold 9.76 electrons, and dxy + dx²−y² − (dxz + dyz)/2 − dz² is 0.00, with z along the axis of Vzz. These counts move charge from anions to cations, so they compare only between sites with like neighbours, and to about 0.03 electron. A positive imbalance makes Vzz more positive, but uneven p orbitals, which aren't counted, often outweigh it.", "At Ca and La, a coarser mesh of k-points may change the gradient by up to a quarter, or by 0.04 × 10²¹ V/m² where it is small.", "Where the asymmetry is near 1, Vzz's sign and axis say little."]}, "run_times": {"this_property": ["r²SCAN single point with electric field gradients (12 atoms, 1,323 k-points): 24 s on 16 vCPUs (AMD EPYC).", "r²SCAN single point with electric field gradients (12 atoms, 500 k-points): 35 s on 4 vCPUs (AMD EPYC).", "r²SCAN single point (12 atoms, 500 k-points): 45 s on 4 vCPUs (AMD EPYC).", "Together these used 12 vCPU-minutes."]}}